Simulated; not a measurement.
{"material": "amorphous Ca₀.₈Si₀.₂O₁.₀₃N₀.₁₁ on 4H-SiC", "family": "amorphous insulators on GaN and silicon carbide", "design": {"channel": "4H-SiC", "host": "Ca", "guest": "Si", "share": 0.2, "nitrogen": 0.1}, "what": "one periodic stack of amorphous Ca₀.₈Si₀.₂O₁.₀₃N₀.₁₁ and 4H-SiC(0001), with two interfaces", "formula": "Ca40C120H24N6O63Si130", "method": "Quenched from the melt with the learned potential PET-MAD, and partly relaxed in r²SCAN with the channel's inner planes held. The barriers use this stack's line-up, HSE06 edges for the channel, and dielectric-dependent PBE0 edges for the vibrating glass. The channel is two mirrored halves, whose backs are capped with hydrogen and face each other across a gap.", "check_against_measurements": {"summary": "Barriers for holes were compared with 18 photoemission values from three groups, mostly of simple oxides on GaN. A change of insulator within one group's values was 0.63 eV off, against 1.03 eV for predicting no change, but among the metal oxides alone it was hardly better than predicting no change. Barriers for electrons failed the same check (1.6 eV off, no better than no change), and oxynitrides, the interface's own dipole and the other properties are unchecked.", "properties": {"barrier for holes": {"bar": "missed, with an error in a change of 0.63 eV, where 0.5 was allowed and predicting no change gives 1.03", "least_change_taken_as_resolved": "0.65 eV"}}, "failed": {"barrier for electrons": "an error in a change of 1.63 eV, against a bar of 0.50 and 1.60 for predicting no change"}}, "caveats": ["By our own rule, a cell is partly crystallised if its cations' strongest Bragg peak is over half a perfect crystal's. Glassy ones have 0.15 to 0.4 of it, and some lie between.", "The hybrid's gaps of these glasses can miss those of real films by about 2 eV either way. Silica's is 9.9 eV against a measured 8.9 (Afanas'ev and Stesmans, 2000), and MgO's barriers on GaN are 2.3 eV for holes and 0.1 for electrons, against a measured 1.2 and 2.8 (Supardan and colleagues, 2019)."], "caution": "Some of these results are doubtful; see the notes after them.", "quench_ps": 14.1, "partly_crystallised": false, "strongest_bragg_peak_of_the_cations": 0.172, "barriers_ev": {"electrons": -0.448, "holes": 1.738}, "r2scan_gap_at_one_k_point_ev": 1.354, "largest_force_left_ev_angstrom": 0.033, "structure_from_learned_potential": {"lattice_angstrom": [[9.228, 5.328, 0.0], [-9.228, 5.328, 0.0], [0.0, 0.0, 48.841]], "sites_fractional": [["Si", 0.0058, 0.4993, 0.5607], ["Si", 0.1668, 0.8306, 0.5599], ["Si", 0.0059, 0.002, 0.5628], ["Si", 0.1732, 0.3342, 0.5615], ["Si", 0.3412, 0.6701, 0.5633], ["Si", 0.3327, 0.16, 0.5591], ["Si", 0.501, 0.4997, 0.5505], ["Si", 0.6699, 0.8351, 0.5616], ["Si", 0.5034, 0.0014, 0.5628], ["Si", 0.6729, 0.3368, 0.563], ["Si", 0.8349, 0.6663, 0.565], ["Si", 0.84, 0.1683, 0.5644], ["C", 0.173, 0.6668, 0.5484], ["C", 0.3361, 0.9973, 0.5469], ["C", 0.1702, 0.1673, 0.5479], ["C", 0.3346, 0.5026, 0.5474], ["C", 0.5037, 0.8353, 0.5488], ["C", 0.5017, 0.3308, 0.5484], ["C", 0.6693, 0.6673, 0.5479], ["C", 0.8377, 0.0019, 0.5495], ["C", 0.6722, 0.1684, 0.5502], ["C", 0.8372, 0.5014, 0.5489], ["C", 0.0002, 0.8326, 0.549], ["C", 0.004, 0.3307, 0.5488], ["Si", 0.1681, 0.6671, 0.5098], ["Si", 0.3335, 0.9988, 0.5091], ["Si", 0.166, 0.1659, 0.5096], ["Si", 0.3322, 0.501, 0.5086], ["Si", 0.5003, 0.8342, 0.5102], ["Si", 0.5006, 0.3317, 0.5087], ["Si", 0.6686, 0.6683, 0.5089], ["Si", 0.8341, 0.0013, 0.5105], ["Si", 0.6687, 0.167, 0.5107], ["Si", 0.8345, 0.5006, 0.5104], ["Si", 0.9996, 0.8328, 0.5103], ["Si", 0.9995, 0.3316, 0.5101], ["C", 0.1667, 0.5, 0.4968], ["C", 0.3333, 0.8333, 0.4968], ["C", 0.1667, 1.0, 0.4968], ["C", 0.3333, 0.3333, 0.4968], ["C", 0.5, 0.6667, 0.4968], ["C", 0.5, 0.1667, 0.4968], ["C", 0.6667, 0.5, 0.4968], ["C", 0.8333, 0.8333, 0.4968], ["C", 0.6667, 1.0, 0.4968], ["C", 0.8333, 0.3333, 0.4968], ["C", 0.0, 0.6667, 0.4968], ["C", 0.0, 0.1667, 0.4968], ["Si", 0.1667, 0.5, 0.458], ["Si", 0.3333, 0.8333, 0.458], ["Si", 0.1667, 1.0, 0.458], ["Si", 0.3333, 0.3333, 0.458], ["Si", 0.5, 0.6667, 0.458], ["Si", 0.5, 0.1667, 0.458], ["Si", 0.6667, 0.5, 0.458], ["Si", 0.8333, 0.8333, 0.458], ["Si", 0.6667, 1.0, 0.458], ["Si", 0.8333, 0.3333, 0.458], ["Si", 0.0, 0.6667, 0.458], ["Si", 0.0, 0.1667, 0.458], ["C", 0.1667, 0.6667, 0.4451], ["C", 0.3333, 0.0, 0.4451], ["C", 0.1667, 0.1667, 0.4451], ["C", 0.3333, 0.5, 0.4451], ["C", 0.5, 0.8333, 0.4451], ["C", 0.5, 0.3333, 0.4451], ["C", 0.6667, 0.6667, 0.4451], ["C", 0.8333, 0.0, 0.4451], ["C", 0.6667, 0.1667, 0.4451], ["C", 0.8333, 0.5, 0.4451], ["C", 0.0, 0.8333, 0.4451], ["C", 0.0, 0.3333, 0.4451], ["Si", 0.1667, 0.6667, 0.4064], ["Si", 0.3333, 0.0, 0.4064], ["Si", 0.1667, 0.1667, 0.4064], ["Si", 0.3333, 0.5, 0.4064], ["Si", 0.5, 0.8333, 0.4064], ["Si", 0.5, 0.3333, 0.4064], ["Si", 0.6667, 0.6667, 0.4064], ["Si", 0.8333, 0.0, 0.4064], ["Si", 0.6667, 0.1667, 0.4064], ["Si", 0.8333, 0.5, 0.4064], ["Si", 0.0, 0.8333, 0.4064], ["Si", 0.0, 0.3333, 0.4064], ["C", 1.0, 0.5, 0.3937], ["C", 0.1667, 0.8333, 0.3937], ["C", 0.0, 0.0, 0.3937], ["C", 0.1667, 0.3333, 0.3937], ["C", 0.3333, 0.6667, 0.3937], ["C", 0.3333, 0.1667, 0.3937], ["C", 0.5, 0.5, 0.3937], ["C", 0.6667, 0.8333, 0.3937], ["C", 0.5, 1.0, 0.3937], ["C", 0.6667, 0.3333, 0.3937], ["C", 0.8333, 0.6667, 0.3937], ["C", 0.8333, 0.1667, 0.3937], ["Si", 1.0, 0.5, 0.3549], ["Si", 0.1667, 0.8333, 0.3549], ["Si", 0.0, 0.0, 0.3549], ["Si", 0.1667, 0.3333, 0.3549], ["Si", 0.3333, 0.6667, 0.3549], ["Si", 0.3333, 0.1667, 0.3549], ["Si", 0.5, 0.5, 0.3549], ["Si", 0.6667, 0.8333, 0.3549], ["Si", 0.5, 1.0, 0.3549], ["Si", 0.6667, 0.3333, 0.3549], ["Si", 0.8333, 0.6667, 0.3549], ["Si", 0.8333, 0.1667, 0.3549], ["C", 0.1667, 0.6667, 0.342], ["C", 0.3333, 0.0, 0.342], ["C", 0.1667, 0.1667, 0.342], ["C", 0.3333, 0.5, 0.342], ["C", 0.5, 0.8333, 0.342], ["C", 0.5, 0.3333, 0.342], ["C", 0.6667, 0.6667, 0.342], ["C", 0.8333, 0.0, 0.342], ["C", 0.6667, 0.1667, 0.342], ["C", 0.8333, 0.5, 0.342], ["C", 0.0, 0.8333, 0.342], ["C", 0.0, 0.3333, 0.342], ["H", 0.1667, 0.6667, 0.3201], ["H", 0.3333, 0.0, 0.3201], ["H", 0.1667, 0.1667, 0.3201], ["H", 0.3333, 0.5, 0.3201], ["H", 0.5, 0.8333, 0.3201], ["H", 0.5, 0.3333, 0.3201], ["H", 0.6667, 0.6667, 0.3201], ["H", 0.8333, 0.0, 0.3201], ["H", 0.6667, 0.1667, 0.3201], ["H", 0.8333, 0.5, 0.3201], ["H", 0.0, 0.8333, 0.3201], ["H", 0.0, 0.3333, 0.3201], ["Si", 0.9954, 0.5034, 0.9993], ["Si", 0.1641, 0.8331, 0.9957], ["Si", 0.9998, 0.9968, 0.9995], ["Si", 0.1678, 0.3302, 0.9976], ["Si", 0.3331, 0.6656, 0.9976], ["Si", 0.3369, 0.1718, 0.999], ["Si", 0.526, 0.5116, 0.9993], ["Si", 0.6659, 0.8389, 0.9997], ["Si", 0.4967, 0.9995, 0.0021], ["Si", 0.6657, 0.3312, 0.002], ["Si", 0.8003, 0.6498, 0.0004], ["Si", 0.8333, 0.1695, 0.0012], ["C", 0.167, 0.6669, 0.0114], ["C", 0.3304, 0.0012, 0.0122], ["C", 0.1671, 0.1654, 0.0123], ["C", 0.3401, 0.5, 0.0098], ["C", 0.4967, 0.8328, 0.0124], ["C", 0.5023, 0.3352, 0.0133], ["C", 0.663, 0.6785, 0.0163], ["C", 0.8344, 0.0035, 0.0124], ["C", 0.6659, 0.1653, 0.0143], ["C", 0.8282, 0.4985, 0.0134], ["C", 0.9899, 0.8235, 0.0108], ["C", 0.0011, 0.3363, 0.0119], ["Si", 0.1672, 0.6671, 0.0505], ["Si", 0.3319, 0.9997, 0.051], ["Si", 0.1669, 0.1665, 0.051], ["Si", 0.3351, 0.5002, 0.0501], ["Si", 0.4988, 0.8322, 0.0513], ["Si", 0.4999, 0.3337, 0.0517], ["Si", 0.6663, 0.669, 0.0531], ["Si", 0.8337, 0.0004, 0.0513], ["Si", 0.6666, 0.1665, 0.0524], ["Si", 0.833, 0.5005, 0.0518], ["Si", 0.9978, 0.8306, 0.0504], ["Si", 0.0008, 0.3341, 0.051], ["C", 0.1667, 0.5, 0.0643], ["C", 0.3333, 0.8333, 0.0643], ["C", 0.1667, 1.0, 0.0643], ["C", 0.3333, 0.3333, 0.0643], ["C", 0.5, 0.6667, 0.0643], ["C", 0.5, 0.1667, 0.0643], ["C", 0.6667, 0.5, 0.0643], ["C", 0.8333, 0.8333, 0.0643], ["C", 0.6667, 1.0, 0.0643], ["C", 0.8333, 0.3333, 0.0643], ["C", 0.0, 0.6667, 0.0643], ["C", 0.0, 0.1667, 0.0643], ["Si", 0.1667, 0.5, 0.1031], ["Si", 0.3333, 0.8333, 0.1031], ["Si", 0.1667, 1.0, 0.1031], ["Si", 0.3333, 0.3333, 0.1031], ["Si", 0.5, 0.6667, 0.1031], ["Si", 0.5, 0.1667, 0.1031], ["Si", 0.6667, 0.5, 0.1031], ["Si", 0.8333, 0.8333, 0.1031], ["Si", 0.6667, 1.0, 0.1031], ["Si", 0.8333, 0.3333, 0.1031], ["Si", 0.0, 0.6667, 0.1031], ["Si", 0.0, 0.1667, 0.1031], ["C", 0.1667, 0.6667, 0.116], ["C", 0.3333, 0.0, 0.116], ["C", 0.1667, 0.1667, 0.116], ["C", 0.3333, 0.5, 0.116], ["C", 0.5, 0.8333, 0.116], ["C", 0.5, 0.3333, 0.116], ["C", 0.6667, 0.6667, 0.116], ["C", 0.8333, 0.0, 0.116], ["C", 0.6667, 0.1667, 0.116], ["C", 0.8333, 0.5, 0.116], ["C", 0.0, 0.8333, 0.116], ["C", 0.0, 0.3333, 0.116], ["Si", 0.1667, 0.6667, 0.1547], ["Si", 0.3333, 0.0, 0.1547], ["Si", 0.1667, 0.1667, 0.1547], ["Si", 0.3333, 0.5, 0.1547], ["Si", 0.5, 0.8333, 0.1547], ["Si", 0.5, 0.3333, 0.1547], ["Si", 0.6667, 0.6667, 0.1547], ["Si", 0.8333, 0.0, 0.1547], ["Si", 0.6667, 0.1667, 0.1547], ["Si", 0.8333, 0.5, 0.1547], ["Si", 0.0, 0.8333, 0.1547], ["Si", 0.0, 0.3333, 0.1547], ["C", 1.0, 0.5, 0.1674], ["C", 0.1667, 0.8333, 0.1674], ["C", 0.0, 0.0, 0.1674], ["C", 0.1667, 0.3333, 0.1674], ["C", 0.3333, 0.6667, 0.1674], ["C", 0.3333, 0.1667, 0.1674], ["C", 0.5, 0.5, 0.1674], ["C", 0.6667, 0.8333, 0.1674], ["C", 0.5, 1.0, 0.1674], ["C", 0.6667, 0.3333, 0.1674], ["C", 0.8333, 0.6667, 0.1674], ["C", 0.8333, 0.1667, 0.1674], ["Si", 1.0, 0.5, 0.2062], ["Si", 0.1667, 0.8333, 0.2062], ["Si", 0.0, 0.0, 0.2062], ["Si", 0.1667, 0.3333, 0.2062], ["Si", 0.3333, 0.6667, 0.2062], ["Si", 0.3333, 0.1667, 0.2062], ["Si", 0.5, 0.5, 0.2062], ["Si", 0.6667, 0.8333, 0.2062], ["Si", 0.5, 1.0, 0.2062], ["Si", 0.6667, 0.3333, 0.2062], ["Si", 0.8333, 0.6667, 0.2062], ["Si", 0.8333, 0.1667, 0.2062], ["C", 0.1667, 0.6667, 0.2191], ["C", 0.3333, 0.0, 0.2191], ["C", 0.1667, 0.1667, 0.2191], ["C", 0.3333, 0.5, 0.2191], ["C", 0.5, 0.8333, 0.2191], ["C", 0.5, 0.3333, 0.2191], ["C", 0.6667, 0.6667, 0.2191], ["C", 0.8333, 0.0, 0.2191], ["C", 0.6667, 0.1667, 0.2191], ["C", 0.8333, 0.5, 0.2191], ["C", 0.0, 0.8333, 0.2191], ["C", 0.0, 0.3333, 0.2191], ["H", 0.1667, 0.6667, 0.241], ["H", 0.3333, 0.0, 0.241], ["H", 0.1667, 0.1667, 0.241], ["H", 0.3333, 0.5, 0.241], ["H", 0.5, 0.8333, 0.241], ["H", 0.5, 0.3333, 0.241], ["H", 0.6667, 0.6667, 0.241], ["H", 0.8333, 0.0, 0.241], ["H", 0.6667, 0.1667, 0.241], ["H", 0.8333, 0.5, 0.241], ["H", 0.0, 0.8333, 0.241], ["H", 0.0, 0.3333, 0.241], ["Si", 0.3125, 0.3898, 0.8928], ["Ca", 0.8479, 0.0083, 0.9412], ["O", 0.9966, 0.6353, 0.7139], ["O", 0.4466, 0.3543, 0.6364], ["N", 0.8139, 0.6644, 0.5987], ["O", 0.5657, 0.5241, 0.8061], ["Si", 0.934, 0.6551, 0.779], ["O", 0.6669, 0.8419, 0.9663], ["O", 0.3308, 0.4355, 0.8601], ["O", 0.3372, 0.6976, 0.8295], ["O", 0.2503, 0.9871, 0.71], ["O", 0.1572, 0.3229, 0.9647], ["Ca", 0.3029, 0.6677, 0.7842], ["Ca", 0.8992, 0.3831, 0.8064], ["Ca", 0.4722, 0.9463, 0.8249], ["O", 0.1839, 0.4286, 0.901], ["O", 0.9709, 0.847, 0.9117], ["Si", 0.3243, 0.9835, 0.6059], ["Ca", 0.2103, 0.1982, 0.6221], ["Ca", 0.0111, 0.8737, 0.7174], ["O", 0.6276, 0.1588, 0.9229], ["Ca", 0.4155, 0.5943, 0.7171], ["O", 0.6651, 0.3452, 0.5957], ["Ca", 0.5196, 0.6716, 0.9369], ["O", 0.8925, 0.7399, 0.7573], ["O", 0.568, 0.1272, 0.7426], ["Ca", 0.5139, 0.6878, 0.8562], ["Ca", 0.7009, 0.8136, 0.7523], ["Ca", 0.1662, 0.5, 0.6237], ["O", 0.5187, 0.0163, 0.9678], ["Ca", 0.5017, 0.2619, 0.8028], ["O", 0.0022, 0.2603, 0.7956], ["Ca", 0.5335, 0.4765, 0.674], ["Si", 0.8614, 0.1782, 0.6329], ["O", 0.4632, 0.7759, 0.9], ["O", 0.6581, 0.1742, 0.7966], ["O", 0.2395, 0.6418, 0.7336], ["Si", 0.6138, 0.0689, 0.7698], ["O", 0.8065, 0.1658, 0.9662], ["Ca", 0.5556, 0.2203, 0.6327], ["N", 0.1677, 0.8411, 0.9616], ["N", 0.4844, 0.9995, 0.5977], ["O", 0.9807, 0.4328, 0.8504], ["O", 0.0528, 0.8226, 0.8628], ["Ca", 0.2347, 0.0741, 0.8626], ["O", 0.6629, 0.6652, 0.7128], ["O", 0.0594, 0.5996, 0.6521], ["O", 0.982, 0.9068, 0.6702], ["N", 0.027, 0.5764, 0.7694], ["O", 0.6568, 0.3671, 0.6931], ["Ca", 0.858, 0.863, 0.6241], ["Ca", 0.4345, 0.2274, 0.7197], ["O", 0.3264, 0.3545, 0.7021], ["Ca", 0.5281, 0.3556, 0.9389], ["O", 0.2023, 0.3509, 0.5939], ["O", 0.3552, 0.6615, 0.5965], ["Ca", 0.7339, 0.1046, 0.7143], ["Ca", 0.2033, 0.6029, 0.8693], ["Si", 0.0623, 0.5608, 0.7348], ["O", 0.4649, 0.4824, 0.9094], ["Si", 0.0865, 0.8141, 0.8952], ["Ca", 0.9056, 0.4388, 0.6811], ["Ca", 0.8713, 0.5139, 0.6197], ["O", 0.8492, 0.1718, 0.5985], ["Ca", 0.6177, 0.0066, 0.8881], ["O", 0.7994, 0.2819, 0.6443], ["Ca", 0.8752, 0.9045, 0.8709], ["O", 0.3577, 0.1942, 0.9659], ["Ca", 0.743, 0.5262, 0.7276], ["Ca", 0.3507, 0.8589, 0.9358], ["O", 0.6658, 0.3055, 0.9681], ["Ca", 0.9911, 0.2497, 0.8763], ["Ca", 0.732, 0.8465, 0.682], ["O", 0.5547, 0.4074, 0.7578], ["O", 0.3386, 0.667, 0.9635], ["Ca", 0.1802, 0.0507, 0.9376], ["O", 0.6684, 0.8243, 0.5943], ["O", 0.6596, 0.9433, 0.8466], ["O", 0.0306, 0.2457, 0.6447], ["O", 0.3218, 0.335, 0.7857], ["O", 0.0195, 0.4979, 0.5932], ["O", 0.5968, 0.6876, 0.6491], ["Ca", 0.5623, 0.5597, 0.6107], ["O", 0.3307, 0.1344, 0.5926], ["O", 0.3119, 0.0042, 0.6383], ["Ca", 0.3792, 0.8924, 0.7284], ["O", 0.18, 0.8423, 0.5938], ["O", 0.9307, 0.0539, 0.7174], ["O", 0.0319, 0.1075, 0.846], ["O", 0.2516, 0.2188, 0.8984], ["N", 0.6601, 0.5605, 0.9706], ["O", 0.5647, 0.875, 0.7106], ["Ca", 0.1349, 0.4833, 0.9421], ["Ca", 0.144, 0.8308, 0.6658], ["N", 0.8502, 0.602, 0.8087], ["O", 0.9748, 0.5047, 0.9663], ["Si", 0.6582, 0.1619, 0.9548], ["O", 0.0225, 0.0188, 0.5957], ["O", 0.7537, 0.0517, 0.7616], ["O", 0.8377, 0.0526, 0.8981], ["O", 0.0517, 0.6491, 0.9016], ["O", 0.4657, 0.6087, 0.7635], ["O", 0.2523, 0.9389, 0.9013], ["Si", 0.7287, 0.6622, 0.8153], ["Ca", 0.1001, 0.1614, 0.6846], ["O", 0.0004, 0.9948, 0.9665], ["Ca", 0.8913, 0.5845, 0.858], ["Ca", 0.1879, 0.3131, 0.8225], ["Ca", 0.9428, 0.6804, 0.9468], ["O", 0.7631, 0.015, 0.6454], ["O", 0.47, 0.9097, 0.7768], ["Si", 0.4736, 0.4728, 0.7762], ["Ca", 0.8361, 0.036, 0.8138], ["Ca", 0.5372, 0.8474, 0.6249], ["O", 0.7545, 0.8051, 0.7994], ["Ca", 0.0139, 0.2248, 0.7523], ["O", 0.9825, 0.388, 0.7253], ["O", 0.726, 0.6747, 0.8487], ["O", 0.4012, 0.1057, 0.8339]]}, "structure_after_r2scan": {"lattice_angstrom": [[9.228, 5.328, 0.0], [-9.228, 5.328, 0.0], [0.0, 0.0, 48.841]], "sites_fractional": [["Si", 0.0043, 0.4994, 0.5607], ["Si", 0.1653, 0.8301, 0.5599], ["Si", 0.0052, 0.002, 0.5626], ["Si", 0.1722, 0.3347, 0.5614], ["Si", 0.34, 0.6698, 0.563], ["Si", 0.3319, 0.1603, 0.559], ["Si", 0.5003, 0.4989, 0.551], ["Si", 0.6682, 0.8348, 0.5616], ["Si", 0.5021, 0.0015, 0.5626], ["Si", 0.6722, 0.3364, 0.5626], ["Si", 0.8329, 0.6662, 0.5649], ["Si", 0.8385, 0.1681, 0.5642], ["C", 0.1716, 0.6665, 0.5486], ["C", 0.3347, 0.9971, 0.547], ["C", 0.1695, 0.1677, 0.548], ["C", 0.3345, 0.5023, 0.5474], ["C", 0.5027, 0.8355, 0.5489], ["C", 0.5011, 0.3304, 0.5483], ["C", 0.6681, 0.6671, 0.5481], ["C", 0.8366, 0.0014, 0.5497], ["C", 0.671, 0.168, 0.5501], ["C", 0.8364, 0.5016, 0.549], ["C", 0.9993, 0.8324, 0.5491], ["C", 0.0028, 0.331, 0.5489], ["Si", 0.168, 0.6671, 0.5099], ["Si", 0.3331, 0.9987, 0.5092], ["Si", 0.166, 0.1659, 0.5096], ["Si", 0.3324, 0.5009, 0.5085], ["Si", 0.5001, 0.8342, 0.5102], ["Si", 0.5003, 0.3318, 0.5086], ["Si", 0.668, 0.6678, 0.5089], ["Si", 0.8339, 0.0011, 0.5105], ["Si", 0.6685, 0.1669, 0.5107], ["Si", 0.8345, 0.5006, 0.5104], ["Si", 0.9994, 0.8326, 0.5103], ["Si", 0.9994, 0.3316, 0.5102], ["C", 0.1667, 0.5, 0.4968], ["C", 0.3333, 0.8333, 0.4968], ["C", 0.1667, 1.0, 0.4968], ["C", 0.3333, 0.3333, 0.4968], ["C", 0.5, 0.6667, 0.4968], ["C", 0.5, 0.1667, 0.4968], ["C", 0.6667, 0.5, 0.4968], ["C", 0.8333, 0.8333, 0.4968], ["C", 0.6667, 1.0, 0.4968], ["C", 0.8333, 0.3333, 0.4968], ["C", 0.0, 0.6667, 0.4968], ["C", 0.0, 0.1667, 0.4968], ["Si", 0.1667, 0.5, 0.458], ["Si", 0.3333, 0.8333, 0.458], ["Si", 0.1667, 1.0, 0.458], ["Si", 0.3333, 0.3333, 0.458], ["Si", 0.5, 0.6667, 0.458], ["Si", 0.5, 0.1667, 0.458], ["Si", 0.6667, 0.5, 0.458], ["Si", 0.8333, 0.8333, 0.458], ["Si", 0.6667, 1.0, 0.458], ["Si", 0.8333, 0.3333, 0.458], ["Si", 0.0, 0.6667, 0.458], ["Si", 0.0, 0.1667, 0.458], ["C", 0.1667, 0.6667, 0.4451], ["C", 0.3333, 0.0, 0.4451], ["C", 0.1667, 0.1667, 0.4451], ["C", 0.3333, 0.5, 0.4451], ["C", 0.5, 0.8333, 0.4451], ["C", 0.5, 0.3333, 0.4451], ["C", 0.6667, 0.6667, 0.4451], ["C", 0.8333, 0.0, 0.4451], ["C", 0.6667, 0.1667, 0.4451], ["C", 0.8333, 0.5, 0.4451], ["C", 0.0, 0.8333, 0.4451], ["C", 0.0, 0.3333, 0.4451], ["Si", 0.1667, 0.6667, 0.4064], ["Si", 0.3333, 0.0, 0.4064], ["Si", 0.1667, 0.1667, 0.4064], ["Si", 0.3333, 0.5, 0.4064], ["Si", 0.5, 0.8333, 0.4064], ["Si", 0.5, 0.3333, 0.4064], ["Si", 0.6667, 0.6667, 0.4064], ["Si", 0.8333, 0.0, 0.4064], ["Si", 0.6667, 0.1667, 0.4064], ["Si", 0.8333, 0.5, 0.4064], ["Si", 0.0, 0.8333, 0.4064], ["Si", 0.0, 0.3333, 0.4064], ["C", 1.0, 0.5, 0.3937], ["C", 0.1667, 0.8333, 0.3937], ["C", 0.0, 0.0, 0.3937], ["C", 0.1667, 0.3333, 0.3937], ["C", 0.3333, 0.6667, 0.3937], ["C", 0.3333, 0.1667, 0.3937], ["C", 0.5, 0.5, 0.3937], ["C", 0.6667, 0.8333, 0.3937], ["C", 0.5, 1.0, 0.3937], ["C", 0.6667, 0.3333, 0.3937], ["C", 0.8333, 0.6667, 0.3937], ["C", 0.8333, 0.1667, 0.3937], ["Si", 1.0, 0.5, 0.3549], ["Si", 0.1667, 0.8333, 0.3549], ["Si", 0.0, 0.0, 0.3549], ["Si", 0.1667, 0.3333, 0.3549], ["Si", 0.3333, 0.6667, 0.3549], ["Si", 0.3333, 0.1667, 0.3549], ["Si", 0.5, 0.5, 0.3549], ["Si", 0.6667, 0.8333, 0.3549], ["Si", 0.5, 1.0, 0.3549], ["Si", 0.6667, 0.3333, 0.3549], ["Si", 0.8333, 0.6667, 0.3549], ["Si", 0.8333, 0.1667, 0.3549], ["C", 0.1667, 0.6667, 0.342], ["C", 0.3333, 0.0, 0.342], ["C", 0.1667, 0.1667, 0.342], ["C", 0.3333, 0.5, 0.342], ["C", 0.5, 0.8333, 0.342], ["C", 0.5, 0.3333, 0.342], ["C", 0.6667, 0.6667, 0.342], ["C", 0.8333, 0.0, 0.342], ["C", 0.6667, 0.1667, 0.342], ["C", 0.8333, 0.5, 0.342], ["C", 0.0, 0.8333, 0.342], ["C", 0.0, 0.3333, 0.342], ["H", 0.1667, 0.6667, 0.3201], ["H", 0.3333, 0.0, 0.3201], ["H", 0.1667, 0.1667, 0.3201], ["H", 0.3333, 0.5, 0.3201], ["H", 0.5, 0.8333, 0.3201], ["H", 0.5, 0.3333, 0.3201], ["H", 0.6667, 0.6667, 0.3201], ["H", 0.8333, 0.0, 0.3201], ["H", 0.6667, 0.1667, 0.3201], ["H", 0.8333, 0.5, 0.3201], ["H", 0.0, 0.8333, 0.3201], ["H", 0.0, 0.3333, 0.3201], ["Si", 0.9935, 0.5024, 0.9995], ["Si", 0.1625, 0.8321, 0.9958], ["Si", 0.9986, 0.9968, 0.9995], ["Si", 0.1664, 0.329, 0.9979], ["Si", 0.3314, 0.6652, 0.9981], ["Si", 0.3345, 0.1696, 0.9992], ["Si", 0.5235, 0.5107, 0.9999], ["Si", 0.6642, 0.8369, 0.9998], ["Si", 0.4957, 0.9985, 0.002], ["Si", 0.6646, 0.3298, 0.0022], ["Si", 0.7999, 0.6497, 0.0009], ["Si", 0.8318, 0.1681, 0.0012], ["C", 0.1652, 0.6662, 0.0114], ["C", 0.3293, 0.9997, 0.012], ["C", 0.1657, 0.1644, 0.0124], ["C", 0.3383, 0.4995, 0.0099], ["C", 0.4956, 0.8321, 0.0124], ["C", 0.5007, 0.3338, 0.0132], ["C", 0.662, 0.6774, 0.0165], ["C", 0.8331, 0.0023, 0.0123], ["C", 0.6648, 0.1641, 0.0142], ["C", 0.8269, 0.4978, 0.0135], ["C", 0.9892, 0.8235, 0.0106], ["C", 0.9995, 0.3354, 0.0117], ["Si", 0.1668, 0.667, 0.0505], ["Si", 0.3317, 0.9993, 0.051], ["Si", 0.1666, 0.1663, 0.051], ["Si", 0.335, 0.4999, 0.0503], ["Si", 0.4987, 0.8322, 0.0513], ["Si", 0.4995, 0.3333, 0.0517], ["Si", 0.6661, 0.669, 0.0533], ["Si", 0.8334, 0.0002, 0.0513], ["Si", 0.6664, 0.1662, 0.0524], ["Si", 0.8328, 0.5002, 0.0519], ["Si", 0.9973, 0.8301, 0.0504], ["Si", 0.0004, 0.3337, 0.051], ["C", 0.1667, 0.5, 0.0643], ["C", 0.3333, 0.8333, 0.0643], ["C", 0.1667, 1.0, 0.0643], ["C", 0.3333, 0.3333, 0.0643], ["C", 0.5, 0.6667, 0.0643], ["C", 0.5, 0.1667, 0.0643], ["C", 0.6667, 0.5, 0.0643], ["C", 0.8333, 0.8333, 0.0643], ["C", 0.6667, 1.0, 0.0643], ["C", 0.8333, 0.3333, 0.0643], ["C", 0.0, 0.6667, 0.0643], ["C", 0.0, 0.1667, 0.0643], ["Si", 0.1667, 0.5, 0.1031], ["Si", 0.3333, 0.8333, 0.1031], ["Si", 0.1667, 1.0, 0.1031], ["Si", 0.3333, 0.3333, 0.1031], ["Si", 0.5, 0.6667, 0.1031], ["Si", 0.5, 0.1667, 0.1031], ["Si", 0.6667, 0.5, 0.1031], ["Si", 0.8333, 0.8333, 0.1031], ["Si", 0.6667, 1.0, 0.1031], ["Si", 0.8333, 0.3333, 0.1031], ["Si", 0.0, 0.6667, 0.1031], ["Si", 0.0, 0.1667, 0.1031], ["C", 0.1667, 0.6667, 0.116], ["C", 0.3333, 0.0, 0.116], ["C", 0.1667, 0.1667, 0.116], ["C", 0.3333, 0.5, 0.116], ["C", 0.5, 0.8333, 0.116], ["C", 0.5, 0.3333, 0.116], ["C", 0.6667, 0.6667, 0.116], ["C", 0.8333, 0.0, 0.116], ["C", 0.6667, 0.1667, 0.116], ["C", 0.8333, 0.5, 0.116], ["C", 0.0, 0.8333, 0.116], ["C", 0.0, 0.3333, 0.116], ["Si", 0.1667, 0.6667, 0.1547], ["Si", 0.3333, 0.0, 0.1547], ["Si", 0.1667, 0.1667, 0.1547], ["Si", 0.3333, 0.5, 0.1547], ["Si", 0.5, 0.8333, 0.1547], ["Si", 0.5, 0.3333, 0.1547], ["Si", 0.6667, 0.6667, 0.1547], ["Si", 0.8333, 0.0, 0.1547], ["Si", 0.6667, 0.1667, 0.1547], ["Si", 0.8333, 0.5, 0.1547], ["Si", 0.0, 0.8333, 0.1547], ["Si", 0.0, 0.3333, 0.1547], ["C", 1.0, 0.5, 0.1674], ["C", 0.1667, 0.8333, 0.1674], ["C", 0.0, 0.0, 0.1674], ["C", 0.1667, 0.3333, 0.1674], ["C", 0.3333, 0.6667, 0.1674], ["C", 0.3333, 0.1667, 0.1674], ["C", 0.5, 0.5, 0.1674], ["C", 0.6667, 0.8333, 0.1674], ["C", 0.5, 1.0, 0.1674], ["C", 0.6667, 0.3333, 0.1674], ["C", 0.8333, 0.6667, 0.1674], ["C", 0.8333, 0.1667, 0.1674], ["Si", 1.0, 0.5, 0.2062], ["Si", 0.1667, 0.8333, 0.2062], ["Si", 0.0, 0.0, 0.2062], ["Si", 0.1667, 0.3333, 0.2062], ["Si", 0.3333, 0.6667, 0.2062], ["Si", 0.3333, 0.1667, 0.2062], ["Si", 0.5, 0.5, 0.2062], ["Si", 0.6667, 0.8333, 0.2062], ["Si", 0.5, 1.0, 0.2062], ["Si", 0.6667, 0.3333, 0.2062], ["Si", 0.8333, 0.6667, 0.2062], ["Si", 0.8333, 0.1667, 0.2062], ["C", 0.1667, 0.6667, 0.2191], ["C", 0.3333, 0.0, 0.2191], ["C", 0.1667, 0.1667, 0.2191], ["C", 0.3333, 0.5, 0.2191], ["C", 0.5, 0.8333, 0.2191], ["C", 0.5, 0.3333, 0.2191], ["C", 0.6667, 0.6667, 0.2191], ["C", 0.8333, 0.0, 0.2191], ["C", 0.6667, 0.1667, 0.2191], ["C", 0.8333, 0.5, 0.2191], ["C", 0.0, 0.8333, 0.2191], ["C", 0.0, 0.3333, 0.2191], ["H", 0.1667, 0.6667, 0.241], ["H", 0.3333, 0.0, 0.241], ["H", 0.1667, 0.1667, 0.241], ["H", 0.3333, 0.5, 0.241], ["H", 0.5, 0.8333, 0.241], ["H", 0.5, 0.3333, 0.241], ["H", 0.6667, 0.6667, 0.241], ["H", 0.8333, 0.0, 0.241], ["H", 0.6667, 0.1667, 0.241], ["H", 0.8333, 0.5, 0.241], ["H", 0.0, 0.8333, 0.241], ["H", 0.0, 0.3333, 0.241], ["Si", 0.2932, 0.3823, 0.8937], ["Ca", 0.8431, 0.0022, 0.9412], ["O", 0.983, 0.6266, 0.7152], ["O", 0.4431, 0.3563, 0.6366], ["N", 0.8091, 0.6651, 0.5987], ["O", 0.5402, 0.5196, 0.8065], ["Si", 0.9189, 0.6436, 0.7796], ["O", 0.6638, 0.8375, 0.9662], ["O", 0.3149, 0.4346, 0.8612], ["O", 0.3189, 0.6944, 0.83], ["O", 0.2469, 0.9863, 0.7105], ["O", 0.1579, 0.3209, 0.965], ["Ca", 0.2942, 0.665, 0.7846], ["Ca", 0.8904, 0.3725, 0.8055], ["Ca", 0.4456, 0.9446, 0.8264], ["O", 0.165, 0.4214, 0.9019], ["O", 0.9619, 0.8437, 0.9113], ["Si", 0.3217, 0.9837, 0.6057], ["Ca", 0.2055, 0.1988, 0.6215], ["Ca", 0.0072, 0.8726, 0.7181], ["O", 0.6282, 0.1569, 0.9226], ["Ca", 0.4194, 0.6073, 0.7168], ["O", 0.6641, 0.3449, 0.5954], ["Ca", 0.5119, 0.6677, 0.9375], ["O", 0.888, 0.7383, 0.7584], ["O", 0.5622, 0.1285, 0.7446], ["Ca", 0.4984, 0.6843, 0.8552], ["Ca", 0.7057, 0.8144, 0.7528], ["Ca", 0.1625, 0.501, 0.6232], ["O", 0.5166, 0.0145, 0.9675], ["Ca", 0.5148, 0.279, 0.8039], ["O", 0.9904, 0.2496, 0.7939], ["Ca", 0.5247, 0.4745, 0.6743], ["Si", 0.8561, 0.1777, 0.6326], ["O", 0.4471, 0.764, 0.8993], ["O", 0.6456, 0.1683, 0.7989], ["O", 0.2323, 0.6409, 0.7344], ["Si", 0.592, 0.0601, 0.7722], ["O", 0.8045, 0.163, 0.9659], ["Ca", 0.551, 0.2198, 0.6314], ["N", 0.1625, 0.8384, 0.9613], ["N", 0.4819, 0.0008, 0.5977], ["O", 0.9707, 0.4219, 0.8496], ["O", 0.0379, 0.8185, 0.8617], ["Ca", 0.2155, 0.0705, 0.8615], ["O", 0.6625, 0.667, 0.7127], ["O", 0.0512, 0.5988, 0.653], ["O", 0.9767, 0.9111, 0.6716], ["N", 0.017, 0.5698, 0.7702], ["O", 0.6475, 0.3676, 0.6943], ["Ca", 0.8547, 0.866, 0.623], ["Ca", 0.4288, 0.2252, 0.7194], ["O", 0.3173, 0.3556, 0.7041], ["Ca", 0.5247, 0.3588, 0.9414], ["O", 0.1997, 0.3529, 0.594], ["O", 0.3531, 0.6612, 0.5964], ["Ca", 0.7492, 0.1098, 0.7216], ["Ca", 0.1921, 0.5954, 0.8706], ["Si", 0.0542, 0.5566, 0.7356], ["O", 0.4417, 0.467, 0.9115], ["Si", 0.0742, 0.8094, 0.8942], ["Ca", 0.8966, 0.4341, 0.6814], ["Ca", 0.865, 0.5131, 0.6195], ["O", 0.8465, 0.1711, 0.5985], ["Ca", 0.6052, 0.9961, 0.8887], ["O", 0.7934, 0.2807, 0.6442], ["Ca", 0.8618, 0.8955, 0.8697], ["O", 0.3528, 0.188, 0.9659], ["Ca", 0.7314, 0.5224, 0.7286], ["Ca", 0.3443, 0.8567, 0.9364], ["O", 0.6639, 0.3034, 0.968], ["Ca", 0.9783, 0.2382, 0.8775], ["Ca", 0.7231, 0.8478, 0.6815], ["O", 0.5327, 0.4018, 0.7591], ["O", 0.3355, 0.6667, 0.9638], ["Ca", 0.1752, 0.0475, 0.9377], ["O", 0.664, 0.8234, 0.5945], ["O", 0.6371, 0.9372, 0.846], ["O", 0.0244, 0.2446, 0.6449], ["O", 0.2892, 0.3648, 0.7817], ["O", 0.015, 0.4986, 0.5935], ["O", 0.5788, 0.6849, 0.6504], ["Ca", 0.5546, 0.5646, 0.6106], ["O", 0.3293, 0.1356, 0.5928], ["O", 0.3092, 0.0032, 0.6383], ["Ca", 0.3776, 0.8943, 0.7287], ["O", 0.1777, 0.8424, 0.5939], ["O", 0.9432, 0.062, 0.7222], ["O", 0.0151, 0.1023, 0.8454], ["O", 0.2219, 0.2083, 0.8972], ["N", 0.6592, 0.5599, 0.9711], ["O", 0.569, 0.8793, 0.7126], ["Ca", 0.1318, 0.4793, 0.9436], ["Ca", 0.1369, 0.8317, 0.6648], ["N", 0.8211, 0.5783, 0.8079], ["O", 0.9729, 0.5053, 0.9665], ["Si", 0.6564, 0.16, 0.9546], ["O", 0.0218, 0.0189, 0.5956], ["O", 0.7216, 0.0261, 0.7659], ["O", 0.822, 0.0366, 0.8976], ["O", 0.0344, 0.642, 0.8998], ["O", 0.4723, 0.626, 0.7627], ["O", 0.2418, 0.9314, 0.8998], ["Si", 0.7097, 0.6495, 0.8157], ["Ca", 0.0924, 0.1617, 0.6852], ["O", 0.9984, 0.9946, 0.9665], ["Ca", 0.8828, 0.5759, 0.8574], ["Ca", 0.1711, 0.3114, 0.8229], ["Ca", 0.9367, 0.6773, 0.947], ["O", 0.7584, 0.0137, 0.645], ["O", 0.438, 0.9106, 0.7787], ["Si", 0.4574, 0.4796, 0.7755], ["Ca", 0.8166, 0.0301, 0.8126], ["Ca", 0.5306, 0.8487, 0.6243], ["O", 0.7453, 0.7969, 0.8007], ["Ca", 0.0751, 0.2599, 0.7525], ["O", 0.9802, 0.3838, 0.7266], ["O", 0.709, 0.6601, 0.8491], ["O", 0.3829, 0.116, 0.8318]]}, "definitions": "The barrier for holes is the channel's valence edge less the insulator's, and that for electrons is the insulator's conduction edge less the channel's. By our own rule, the glass's valence edge passes over one filled level for every 20 anions, which in oxides usually puts it 0.2 to 0.7 eV under the highest, and with nitrogen can put it further. Its conduction edge passes over up to as many empty levels that are spread over fewer than ten atoms.", "notes_on_the_results": {"known_limit": "Against 12 measured cases on GaN and SiC, ten of this method's conduction edges were within about 0.8 eV, as often high as low. MgO's was about 3 eV too low, and that of an oxide of Al and Ti 1.5 eV too high. So a change in the barrier for electrons between insulators was no better than predicting none. "}, "run_times": ["r²SCAN and HSE06 on the channel's crystal (8 atoms): 8 s on 16 vCPUs (Intel Xeon).", "melt, quench and vibrations of the glass with PET-MAD, 6 runs (116 atoms): 1,900 to 2,046 s each on 4 vCPUs (AMD EPYC).", "r²SCAN relaxation of the glass in the DFT code, 6 runs (116 atoms): 122 to 689 s each on 16 vCPUs (AMD EPYC, Intel Xeon).", "levels of the glass in the DFT code, once with HSE06 and twice with dielectric-dependent PBE0, 6 runs (116 atoms): 315 to 653 s each on 16 vCPUs (AMD EPYC, Intel Xeon).", "melt and quench of the insulator on the channel with PET-MAD, 10 runs (287 atoms): 526 to 1,738 s each on 16 vCPUs (AMD EPYC, Intel Xeon).", "r²SCAN relaxation of the stack in the DFT code, 10 runs (383 atoms): 188 to 873 s each on 16 vCPUs (AMD EPYC, Intel Xeon)."]}